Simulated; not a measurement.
{"step": "CH3C(CH2)(O)C(CH2)CH2* + O* → CH3C(CH2)(O)C(CH)CH2* + OH*", "face": "Ru(10-11)", "about": "Part of a network of reactions for the thermal atomic layer deposition of Ru on itself. The slab was cut from the crystal at rev-vdW-DF2's lattice (a = 2.711, c = 4.276 Å), and is 6.5 Å thick, with its lowest 50% of atoms held. In rev-vdW-DF2 its surface energy is 10% above that of the lowest face that was tried, (0001). In rev-vdW-DF2's tests of this slab with Cl, CO and an adatom, a finer k-mesh than the energies' moved an energy of adsorption by up to 0.02 eV (1.0%), a wider cell (where the site was the same) by 0.008 eV (0.4%), and more held layers by 0.09 eV (4.8%), where the percentages are of those energies' mean size.", "method": "Plane-wave PAW DFT in our DFT code. rev-vdW-DF2 made the structures and vibrations, from starts that learned potentials proposed, and r²SCAN+rVV10, optB88-vdW and RPBE are single points on those structures. optB88-vdW is close kin to rev-vdW-DF2, so their agreement shows little, and RPBE has no dispersion, so it binds large fragments too weakly. A star marks what is adsorbed. Each fragment is alone in its cell on a clean face, where a film that grows is crowded and rough. Energies are electronic, with no zero-point energy unless they say so. The slab is Ru56, with its lowest 28 atoms held, in a cell of 0.93 nm² by 25 Å, with a dipole correction. Its k-mesh is 2×2 shifted for structures and 3×3 for energies, which are extrapolated from a Gaussian smearing of 0.2 eV. Each energy had a search for lower electronic states. rev-vdW-DF2's also tested for a magnet, and the other methods have spin only where it found one. Wavenumbers are with the slab held still, so by the reduced mass the stretch of a bond to one of its atoms is too low, by up to about half where that atom is much the lighter. Reactants and products are each at their lowest found, and apart, from runs that aren't among those timed here. Atoms count as bonded within 1.22 times the sum of their covalent radii plus 0.1 Å, and hollows of different stacking aren't told apart.", "search": "The learned potential PET-MAD began 18 scans and 40 guesses with the bonds half made, and refined the lowest, which it also tried at 24 other places. Another learned potential climbed from 32 copies of the lowest tops. DFT tried 4 of the lowest paths, and a lower one may exist. Moves between sites and conformers are taken to be faster than the step. One calculator jumped between all these structures, which is the likely cause of any warning on its trajectory's energy.", "known_errors": ["Against 15 barriers of small molecules on Ru, Rh, Ir and NiAl, derived from measurements (three are those of functionals that match molecular beams, one of them RPBE), the mean absolute error was 0.41 eV (46% of the mean size) in rev-vdW-DF2, 0.50 (55%) in r²SCAN+rVV10, 0.35 (39%) in optB88-vdW and 0.16 (18%) in RPBE. On average rev-vdW-DF2 put the 7 from the gas 0.56 eV (77%) too low, the 5 splittings on the surface 0.29 eV (31%) too low and the 3 recombinations 0.28 eV (22%) too high. In rev-vdW-DF2, 29 differences between them of over 0.2 eV (0.87 on average) were 58% off, and 86% had the right sign. So rev-vdW-DF2 missed our pass mark (0.2 eV and 25%, with differences under 50% off and 85% right in sign). RPBE met it. Trends between faces are barely tested. No measured case had a halogen, a precursor or a large ligand, or was on Mo or a silicide.", "A random 162 steps were searched again on PET-MAD alone, about three times as hard and from another seed. In rev-vdW-DF2 its top was over 0.1 eV lower (about 14% of a typical barrier) in 24, and that much higher in 11. Only 10 of the lower ones were converged saddles that lead to the products, and those were at most 0.5 eV lower.", "As a test of the program alone, VASP made r²SCAN+rVV10 single points on the same structures for 1099 steps of smaller fragments without spin. Its barriers differed from our DFT code's by a mean 0.004 eV (0.6% of their mean size), and by at most 0.03."], "outcome": "The top is a saddle that was converged on DFT's forces, with a negative curvature along its mode. DFT relaxations from its two sides gave the structures before and after it. Those could stop at 0.05 eV/Å, so either may be a shelf and no true minimum.", "top_above_the_reactants_eV": {"rev-vdW-DF2": 1.57, "r²SCAN+rVV10": 1.67, "optB88-vdW": 1.66, "RPBE": 1.64, "range": "0.10 eV, 6% of their mean size (0.10 eV without RPBE)"}, "reaction_energy_eV": {"rev-vdW-DF2": 0.31, "r²SCAN+rVV10": 0.26, "optB88-vdW": 0.35, "RPBE": 0.36, "range": "0.10 eV, 31% of their mean size (0.09 eV without RPBE)", "signs": "agree"}, "rates": {"about": "By transition-state theory, at kT/h over the highest in free energy of the top and the two sides, with no tunnelling, diffusion or count of equivalent paths. Where two fragments meet, a constant is per site, and is to be multiplied by both coverages. The adsorbate's atoms vibrate harmonically on a rigid slab, with imaginary modes and those under 50 cm⁻¹ raised to that, which understates the entropy of what is loosely bound.", "°C": [200, 300, 400], "forward": {"rev-vdW-DF2_zero_point_change_to_the_top_eV": -0.18, "rev-vdW-DF2_prefactor_over_the_top_at_300_°C_per_s": "7.8e+12", "log10_rate_constant_per_s": {"rev-vdW-DF2": [-2.0, 0.6, 2.5], "r²SCAN+rVV10": [-3.1, -0.3, 1.8], "optB88-vdW": [-3.0, -0.1, 1.9], "RPBE": [-2.7, 0.0, 2.0], "range": [1.1, 0.9, 0.7], "range_without_RPBE": [1.1, 0.9, 0.7]}}, "backward": {"rev-vdW-DF2_zero_point_change_to_the_top_eV": -0.15, "rev-vdW-DF2_prefactor_over_the_top_at_300_°C_per_s": "5.0e+12", "log10_rate_constant_per_s": {"rev-vdW-DF2": [0.8, 2.9, 4.4], "r²SCAN+rVV10": [-0.8, 1.6, 3.2], "optB88-vdW": [0.3, 2.5, 4.0], "RPBE": [0.6, 2.7, 4.2], "range": [1.6, 1.3, 1.2], "range_without_RPBE": [1.6, 1.3, 1.2]}}}, "in_rev-vdW-DF2": {"apart": {"CH3C(CH2)(O)C(CH2)CH2*": "C to 2 Ru (×2); C to 1 Ru (×2); H to 1 Ru; O to 2 Ru", "O*": "O to 3 Ru", "CH3C(CH2)(O)C(CH)CH2*": "C to 3 Ru; C to 1 Ru (×3); O to 2 Ru", "OH*": "O to 3 Ru"}, "along_the_path": {"before": {"eV_against_the_top_on_the_structures_mesh": -0.89, "parting_C1–H2_Å": 1.14, "forming_H2–O17_Å": 2.48, "bonded": "C to 2 Ru (×2); C to 1 Ru (×2); H to 1 Ru; O to 2 Ru (×2)"}, "top": {"eV_against_the_top_on_the_structures_mesh": 0.0, "parting_C1–H2_Å": 1.52, "forming_H2–O17_Å": 1.38, "bonded": "C to 2 Ru (×2); H to 1 Ru (×2); C to 1 Ru (×2); O to 2 Ru (×2)"}, "after": {"eV_against_the_top_on_the_structures_mesh": -0.8, "parting_C1–H2_Å": 2.49, "forming_H2–O17_Å": 0.98, "bonded": "C to 2 Ru (×2); C to 1 Ru (×2); H to 1 Ru; O to 2 Ru (×2)"}}, "at_the_top": {"bonds_to_the_slab_Å": {"C1–Ru(s)": [2.13, 2.16], "H2–Ru(s)": [2.01], "C4–Ru(s)": [2.21], "C5–Ru(s)": [2.23], "C9–Ru(s)": [2.22, 2.24], "H11–Ru(s)": [1.93], "O16–Ru(s)": [2.04, 2.23], "O17–Ru(s)": [1.98, 2.01]}, "own_bonds_Å": {"C1–C4": 1.48, "C4–C5": 1.43, "C4–C8": 1.55, "C8–C9": 1.53, "C9–H11": 1.16, "C8–C12": 1.52, "C8–O16": 1.46}, "bader_charge_e": -1.78, "bader_charges_e": {"C1": -0.42, "C4": -0.09, "C5": -0.15, "C8": 0.48, "C9": -0.28, "C12": 0.03, "O16": -0.95, "O17": -0.91}, "work_function_eV": {"clean": 5.2, "with_it": 4.39}, "d_band_centre_of_the_bonded_atoms_when_clean_eV": -1.38, "largest_move_of_a_slab_atom_Å": 0.22, "wavenumbers_cm-1": "1564i 130 140 198 209 230 231 259 300 320 329 382 414 448 469 497 510 526 565 581 616 656 709 745 794 880 886 910 969 977 1037 1051 1089 1129 1144 1195 1233 1288 1337 1346 1421 1426 1433 2341 2923 2944 2977 2999 3014 3019 3083", "structure_Å": "C1 0.00 0.00 1.58; H2 -1.51 -0.07 1.39; H3 -0.16 -0.82 2.30; C4 0.86 1.12 2.04; C5 0.38 2.45 2.17; H6 0.92 3.19 2.76; H7 -0.71 2.59 2.18; C8 2.35 0.82 2.34; C9 3.02 2.05 1.72; H10 2.97 2.94 2.35; H11 4.15 1.82 1.65; C12 2.69 0.55 3.80; H13 2.15 -0.34 4.16; H14 2.43 1.41 4.43; H15 3.77 0.36 3.90; O16 2.73 -0.36 1.58; O17 -2.81 -0.53 1.37; Ru(s) -0.76 0.73 -0.30; Ru(s) 1.37 -0.69 0.10; Ru(s) 1.41 2.22 0.20; Ru(s) 4.08 2.13 -0.26; Ru(s) 3.98 -0.59 -0.25; Ru(s) -3.41 -1.97 0.09; Ru(s) -3.41 0.83 0.07"}}, "run_times": ["a search for a fragment's poses with the learned potential PET-MAD (72 atoms): 366 s on 16 vCPUs (AMD EPYC).", "a search for a step's saddles with the learned potential PET-MAD (73 atoms): 2,008 s on 16 vCPUs (Intel Xeon).", "rev-vdW-DF2 search for a saddle and its ends in our DFT code, with the learned potential PET-MAD choosing the steps, 2 runs (73 atoms): 539 to 1,226 s each on 16 vCPUs (AMD EPYC, Intel Xeon).", "rev-vdW-DF2 relaxation of a slab in our DFT code (56 atoms): 27 s on 16 vCPUs (AMD EPYC).", "rev-vdW-DF2 single point on a slab in our DFT code, with a search for lower electronic states, 3 runs (56 to 73 atoms): 19 to 386 s each on 16 vCPUs (AMD EPYC, Intel Xeon).", "r²SCAN+rVV10 single point on a slab in our DFT code, with a search for lower electronic states, 2 runs (56 to 73 atoms): 107 to 304 s each on 16 vCPUs (AMD EPYC, Intel Xeon).", "optB88-vdW single point on a slab in our DFT code, with a search for lower electronic states, 2 runs (56 to 73 atoms): 68 to 73 s each on 16 vCPUs (AMD EPYC, Intel Xeon).", "RPBE single point on a slab in our DFT code, with a search for lower electronic states, 2 runs (56 to 73 atoms): 29 to 42 s each on 16 vCPUs (AMD EPYC).", "searches for saddles and their ends with a learned potential, and not DFT (73 atoms): 14 s on one shared H100.", "rev-vdW-DF2 force constants of an adsorbate by finite differences in our DFT code, 3 runs (73 atoms): 526 to 1,010 s each on 16 vCPUs (AMD EPYC, Intel Xeon)."]}